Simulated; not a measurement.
{"formula": "Y3GaC", "space_group": "Pm-3m", "property": "surface energy and work function", "of": {"face": "(2 1 0)", "terminations": ["YGa, with Y2C at 1.09 Å beneath it as cut", "Y2C, with YGa at 1.09 Å beneath it as cut"]}, "method": {"name": "r²SCAN on a slab", "program": "dft", "known_error": "In our r²SCAN tests, work functions were 0.2 eV too low on average and up to 0.7 (37 faces of 16 crystals), and five elements' mean surface energies within 21% of measurement; compounds' are untested."}, "notes": ["The surface stress is rough: in our test on one face of a metal, it went from 0.8 to 1.9 N/m with the mesh and the thickness.", "The cut breaks 19.0 Y–Ga (3.43 Å), 19.0 Y–Y (3.43 Å) and 5.7 Y–C (2.43 Å) bonds per nm², for the two new faces together.", "The slab's two sides differ, so its energy and stress are their means, and any pair of numbers is in the order of the terminations.", "The slab is bare and stoichiometric. A learned potential (PET-OMat) chose its cut and starting positions, from which r²SCAN relaxed it, with its middle held. A reconstruction may have been missed, and no other thickness was tried.", "The remaining notes are on the crystal's structure and ground state.", "A real form can lie above another if it is made at high pressure or temperature. DFT can also misrank two forms, as r²SCAN puts rutile above anatase, and hcp Co above bcc."], "caution": "The crystal's structure or ground state is in some doubt; see the notes after the results.", "values": {"mean_surface_energy_J_per_m2": 1.44, "work_function_eV": [3.01, 2.83], "mean_tensile_surface_stress_averaged_over_directions_N_per_m": 1.0, "outer_atoms_move_out_from_slab_middle_A": [{"Ga": -0.64, "Y": -0.34}, {"Y": {"least": -0.25, "greatest": 0.06}, "C": -0.12}]}, "structure": {"cell": {"a": 4.855}, "sites": [["Y", "3c", 0, 0.5, 0.5], ["Ga", "1a", 0, 0, 0], ["C", "1b", 0.5, 0.5, 0.5]], "relaxed_in": "r²SCAN", "starting_structure": "a calculated one from the Materials Project", "slab": {"atoms": 30, "thickness_A": 13.0, "surface_cell": {"a": 4.85, "b": 10.86, "gamma": 90.0}}}, "ground_state": {"method": "r²SCAN", "program": "dft", "energy_above_hull_meV_per_atom": 8, "magnetic_order": "none"}, "notes_on_the_results": {"notes": ["Another cut of this face gives 1.51 J/m².", "The remaining notes are on the crystal's structure and ground state.", "The crystal lies 8 meV per atom above another structure of this formula, one built by analogy with a form of Y₃CdC, in space group Imma.", "The ground state's bands, in r²SCAN, touch or overlap only slightly, and that functional can close a real gap."]}, "run_times": {"this_property": ["The learned potential PET-OMat, first guess at the structure, which DFT may not use (5 atoms): 8 s on 4 vCPUs (AMD EPYC).", "The learned potential PET-OMat, screening and relaxations of candidate slabs, 3 runs (at most 112 atoms): from 42 s (1 face) to 3.1 min (7 faces) on 16 vCPUs (AMD EPYC), summing to 4.7 min.", "r²SCAN relaxation in a fixed cell, 4 runs (cell with vacuum): from 75 s (15 atoms, 64 k-points, 5 steps) to 38 min (60 atoms, 16 k-points, 7 steps) on 16 vCPUs, summing to 53 min.", "r²SCAN single point, 4 runs: from 37 s (5 atoms, 2,016 k-points) to 1.7 min (15 atoms, 144 k-points, cell with vacuum) on 4 vCPUs (Intel Xeon), summing to 4.3 min.", "r²SCAN single point, 4 runs: from 27 s (10 atoms, 900 k-points) to 5.3 min (60 atoms, 30 k-points, cell with vacuum) on 16 vCPUs, summing to 9.3 min.", "Together these used 18 vCPU-hours.", "These runs were for 4 cuts of its faces together."]}}